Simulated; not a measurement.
{"material": "rutile TiO₂ with 2 Gd for Ti and 1 O vacancy in 12 formula units, in the lowest arrangement found, stress-free", "wanted": "its energy against competing phases", "series": ["rutile TiO₂ with 2 M for Ti and 1 O vacancy in 12 formula units, in the lowest arrangement found, stress-free: M changes", "rutile TiO₂ with n times 2 Gd for Ti and 1 O vacancy, in the lowest arrangement found, stress-free: the share changes"], "method": "Plane-wave PAW DFT in VASP 6.6.1 (a patched build, r10 and r13), at 0 K and without spin, in a neutral periodic cell, Ti₁₀Gd₂O₂₃. It has a cutoff of 600 eV, mostly the GW potentials, a correction for Pulay stress, and 8 k-points, moved a quarter of a step off Γ. The 4f shell of Gd is held in the core. The learned potential PET-MAD relaxed all 38 distinct arrangements of the added and missing atoms. It then searched for distortions from 212 shaken starts, and PBEsol relaxed its lowest 5 minima and went on from the lowest. The arrangements had two searches, of which the second and longer favoured symmetric ones, and replaced the first only if PBEsol put it 3 meV per formula unit lower. As the cell repeats, its added Gd atoms form endless sheets of sites under 4.7 Å apart. Each functional relaxed the atoms and the lattice itself, and went on downhill wherever a vibration at Γ was unstable, alone or with a strain, whose stiffness was taken from the learned potential. So only distortions with this cell's period were tried. Each other phase has its own search and relaxations, in a cell and on a k-mesh of its own. The α-PbO₂-type cell had no test of its vibrations in DFT. For the α-PbO₂-type cell, each functional relaxed PBEsol's lowest form and at least one other, which PBEsol put within 20 meV per formula unit of its lowest, or within 5 meV for each 1% less volume, and which was over 2% denser or the first search's lowest. Each kept its own lowest that was still that phase. In r²SCAN+rVV10 and the LDA the kept form came from a start that PBEsol had put higher. The other functionals then relaxed each such form too, and took it if it was lower and still that phase. PBEsol had put another form of the anatase cell, with 2.2% less volume, within 15 meV per formula unit of its own, so r²SCAN+rVV10 and the LDA then relaxed it too. Since the functionals then had different forms of the anatase cell, r²SCAN+rVV10, PBEsol and the LDA each relaxed another functional's form too. That gave no minimum of this phase over 0.5 meV per formula unit below the one that each functional already had, which may be such a form itself. Each functional's values are for the lowest minimum of this phase that it reached, to within 0.5 meV per formula unit, and any force constants that it takes from PBEsol are for PBEsol's own relaxation of that form or of its start. HSE06's energies are for the r²SCAN+rVV10 structures, as PBEsol's on a fine k-mesh plus the hybrid's change from it on a coarse one. For the α-PbO₂-type cell it has the lower of two: on the form that r²SCAN+rVV10 kept, and on that functional's relaxation of the one that PBEsol had chosen.", "definitions": "A formula unit is that of the undoped host, TiO₂, with its share of any added or missing atoms. Energies have no zero-point or thermal part, and no surfaces. A cell's framework is the bonds of the cations on Ti's sites, up to 1.3 times each one's mean length. The cell counts as its phase while it keeps most of the ideal framework's bonds, gains few others, and keeps roughly its shape, so it may be tilted, distorted, or rebuilt around a dopant. Coordinations are Hoppe's effective ones.", "known_errors": ["Against measurements, where the first method is judged by marks that were set beforehand.", "The enthalpy from undoped rutile to anatase, brookite and α-PbO₂-type TiO₂, in r²SCAN+rVV10, PBEsol, the LDA and HSE06: 3 changes are off by 169%, 287%, 240% and 305% of their mean size (mark 50%); the sign is right in 0, 0, 0 and 0 of 3 (mark 100%). That misses.", "Every method here puts undoped anatase, brookite and α-PbO₂-type TiO₂ below rutile, though all three are measured to lie above it.", "In four cases, finer k-meshes moved these energies by up to 1.5 meV per formula unit (6% of that difference), and HSE06's by up to 4 meV (1% of that one).", "A doped cell is one arrangement, and not an average over them. So the arrangement, and the cell's shape, can decide the sign of a change, and of a trend with the share.", "The learned potential slightly favours polar forms. Of the first 135 cells that were searched again from another seed, two ended lower, by 1 and 4 meV per formula unit. "], "doubts": ["Some of these results are doubtful; see the notes after them."], "the anatase phase's energy over the rutile one's, in meV per formula unit": {"r²SCAN+rVV10": -64.1, "PBEsol": -82.5, "LDA": -81.9, "HSE06": -85.6, "methods_agree_on_the_sign": "yes"}, "the α-PbO₂-type phase's energy over the rutile one's, in meV per formula unit": {"r²SCAN+rVV10": -114.5, "PBEsol": -82.3, "LDA": -112.0, "HSE06": -76.4, "methods_agree_on_the_sign": "yes"}, "changes": {"from": "rutile TiO₂, stress-free", "the anatase phase's energy over the rutile one's, in meV per formula unit": {"r²SCAN+rVV10": -59.8, "PBEsol": -19.7, "LDA": -47.3, "HSE06": 5.7, "methods_agree_on_the_sign": "no"}, "the α-PbO₂-type phase's energy over the rutile one's, in meV per formula unit": {"r²SCAN+rVV10": -87.9, "PBEsol": -59.9, "LDA": -83.5, "HSE06": -70.2, "methods_agree_on_the_sign": "yes"}}, "each_phase_in_r²SCAN+rVV10": {"rutile": {"space_group": "P1", "a_b_c_A": [4.659, 4.678, 3.1], "volume_per_formula_unit_A3": 33.66, "mean_bond_A_and_coordination": {"Gd": [2.282, 6.3], "Ti": [1.917, 5.1]}, "framework's_bonds": {"ideal": 69, "lost": 0, "new": 2}, "largest_shift_from_an_ideal_site_A": 0.49, "HSE06_gap_eV": 3.73}, "anatase": {"space_group": "P1", "a_b_c_A": [3.626, 3.601, 10.785], "volume_per_formula_unit_A3": 34.2, "mean_bond_A_and_coordination": {"Ti": [1.915, 5.1], "Gd": [2.321, 6.8]}, "framework's_bonds": {"ideal": 69, "lost": 3, "new": 6}, "largest_shift_from_an_ideal_site_A": 1.33, "HSE06_gap_eV": 4.23}, "α-PbO₂-type": {"space_group": "P-1", "a_b_c_A": [4.755, 5.386, 4.914], "volume_per_formula_unit_A3": 31.41, "mean_bond_A_and_coordination": {"Ti": [1.917, 5.1], "Gd": [2.351, 6.9]}, "framework's_bonds": {"ideal": 69, "lost": 2, "new": 7}, "largest_shift_from_an_ideal_site_A": 1.24, "HSE06_gap_eV": 4.26}}, "notes_on_the_results": {"doubts": ["The rutile cell is partly rebuilt, since its framework has 2 bonds that the ideal phase lacks.", "The anatase cell ends in another form in the LDA than in r²SCAN+rVV10 and PBEsol, so their values are for different structures, in which some distances differ by about 1.7 Å or more, even at one volume.", "The anatase cell may be better seen as another phase, since in r²SCAN+rVV10 and PBEsol 2 of its Ti's octahedra have twisted into trigonal prisms.", "The anatase cell may be better seen as another phase, since in the LDA 4 of its Ti's octahedra have twisted into trigonal prisms.", "The anatase cell is partly rebuilt, since in r²SCAN+rVV10, PBEsol and the LDA its framework has 6 bonds that the ideal phase lacks.", "The anatase cell is at the edge of what counts as that phase, since in r²SCAN+rVV10 its bonds or its shape have changed by more than the search itself allowed.", "The α-PbO₂-type cell ends in another form in PBEsol than in r²SCAN+rVV10 and the LDA, so their values are for different structures, in which some distances differ by about 1.9 Å or more, even at one volume.", "The α-PbO₂-type cell is partly rebuilt, since in r²SCAN+rVV10 and the LDA its framework has 7 bonds that the ideal phase lacks.", "The α-PbO₂-type cell is partly rebuilt, since in PBEsol its framework has 2 bonds that the ideal phase lacks.", "HSE06's energy for the α-PbO₂-type cell isn't for the form that r²SCAN+rVV10 kept, but for another of that functional's relaxed forms, which HSE06 puts 18 meV per formula unit lower."]}, "run_times": ["a search with the learned potential PET-MAD, 3 runs (35 atoms): 233 to 289 s each on 16 vCPUs (AMD EPYC, Intel Xeon).", "a search with the learned potential PET-MAD, 3 runs (35 atoms): 245 to 469 s each on 32 vCPUs (AMD EPYC).", "PBEsol relaxation in VASP, 23 runs (35 atoms): 245 to 1,274 s each on 32 vCPUs (AMD EPYC, Intel Xeon).", "PBEsol forces on displaced atoms in VASP, 49 runs (35 atoms): 971 to 2,439 s each on 32 vCPUs (AMD EPYC, Intel Xeon).", "r²SCAN+rVV10 relaxation in VASP, 9 runs (35 atoms): 738 to 1,833 s each on 32 vCPUs (AMD EPYC, Intel Xeon).", "PBEsol permittivity and Born charges by perturbation theory in VASP, 4 runs (35 atoms): 981 to 2,281 s each on 32 vCPUs (AMD EPYC, Intel Xeon).", "r²SCAN+rVV10 forces on displaced atoms in VASP, 17 runs (35 atoms): 664 to 2,663 s each on 32 vCPUs (AMD EPYC, Intel Xeon).", "LDA relaxation in VASP, 9 runs (35 atoms): 402 to 988 s each on 32 vCPUs (AMD EPYC, Intel Xeon).", "LDA forces on displaced atoms in VASP, 19 runs (35 atoms): 365 to 2,099 s each on 32 vCPUs (AMD EPYC, Intel Xeon).", "r²SCAN+rVV10 relaxation under constant forces in VASP, 6 runs (35 atoms): 726 to 1,495 s each on 32 vCPUs (AMD EPYC, Intel Xeon).", "r²SCAN+rVV10 levels on a fine mesh in VASP (35 atoms): 501 s on 32 vCPUs (Intel Xeon).", "PBEsol relaxation under constant forces in VASP, 2 runs (35 atoms): 366 to 938 s each on 32 vCPUs (AMD EPYC, Intel Xeon).", "PBEsol levels on a fine mesh in VASP, 5 runs (35 atoms): 214 to 606 s each on 32 vCPUs (AMD EPYC, Intel Xeon).", "LDA permittivity and Born charges by perturbation theory in VASP (35 atoms): 994 s on 32 vCPUs (AMD EPYC).", "LDA relaxation under constant forces in VASP, 2 runs (35 atoms): 556 to 779 s each on 32 vCPUs (AMD EPYC).", "LDA levels on a fine mesh in VASP (35 atoms): 271 s on 32 vCPUs (Intel Xeon).", "HSE06 single point in VASP, 4 runs (35 atoms): 747 to 2,100 s each on 32 vCPUs (AMD EPYC, Intel Xeon).", "dielectric-dependent hybrid single point in VASP (35 atoms): 1,271 s on 32 vCPUs (AMD EPYC).", "a relaxation with the learned potential PET-MAD (35 atoms): 52 s on 8 vCPUs (AMD EPYC)."]}